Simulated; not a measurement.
{"formula": "Cr2FeIr8", "space_group": "C2/m", "property": "altermagnetism and spin splitting", "method": {"name": "r²SCAN", "program": "dft", "known_error": "Its classing of a given order agreed with a second analysis for all 137 antiferromagnets in our tests, so it is as sure as the calculated order and structure."}, "notes": ["In the calculated order, spins are opposed in all of the Cr–Cr pairs at 2.71 Å and in none of the Cr–Fe pairs at 3.75 Å. The real crystal's pattern can be another.", "The values leave out spin–orbit coupling.", "The remaining notes are on the crystal's structure and ground state.", "r²SCAN puts the magnetic metals Cr, Fe and Co too low in energy beside many of their compounds, so one that has been made can seem unstable, most of all where that element is among its competing phases.", "r²SCAN can give a metal moments that are too large, or that the real one lacks, and can choose the wrong order."], "structure": {"cell": {"a": 13.693, "b": 3.815, "c": 6.02, "beta": 105.36}, "sites": [["Cr", "4i", 0.27, 0, 0.3584], ["Fe", "2a", 0, 0, 0], ["Ir", "4i", 0.0944, 0, 0.4542], ["Ir", "4i", 0.1814, 0, 0.9073], ["Ir", "4i", 0.3619, 0, 0.8145], ["Ir", "4i", 0.4543, 0, 0.273]], "relaxed_in": "r²SCAN", "starting_structure": "a calculated one from the Alexandria database"}, "values": {"is_altermagnet": false, "largest_spin_moment_within_a_sphere_μB": 3.16}, "ground_state": {"method": "r²SCAN", "program": "dft", "energy_above_hull_meV_per_atom": 64, "magnetic_order": "antiferromagnetic"}, "notes_on_the_results": {"notes": ["It isn't an altermagnet, since a translation takes one spin's atoms to the other's, which makes the two spins' bands the same at every k-point. None of the orders that were searched is one."]}}